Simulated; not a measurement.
{"formula": "DyRh2Ge2", "space_group": "I4/mmm", "property": "surface energy and work function", "of": {"face": "(1 0 1)", "termination": "half a plane of Dy, with Rh at 0.95 Å beneath it as cut"}, "method": {"name": "r²SCAN on a slab", "program": "our DFT code", "known_error": "In our r²SCAN tests, work functions were 0.2 eV too low on average and up to 0.7 (37 faces of 16 crystals), and five elements' mean surface energies within 21% of measurement; compounds' are untested."}, "notes": ["The surface stress is rough: in our test on one face of a metal, it went from 0.8 to 1.9 N/m with the mesh and the thickness.", "The cut leaves half of one plane on each side, and a face that ends in a whole plane can have very different values.", "The cut breaks 17.6 Dy–Ge (3.16 Å), 17.6 Dy–Rh (3.29 Å), 8.8 Rh–Ge (2.44 Å) and 8.8 Rh–Rh (2.90 Å) bonds per nm², for the two new faces together.", "The slab is bare and stoichiometric. A learned potential (PET-OMat) chose its cut and starting positions, from which r²SCAN relaxed it. A reconstruction may have been missed, and no other thickness was tried.", "The remaining notes are on the crystal's structure and ground state.", "Dy is calculated as trivalent, with its 4f electrons held in the core, so their moment and levels are left out. Its PAW file is pslibrary's, regenerated with an added f projector that was set by agreement with VASP."], "structure": {"cell": {"a": 4.103, "c": 10.281}, "sites": [["Dy", "2a", 0, 0, 0], ["Rh", "4d", 0, 0.5, 0.25], ["Ge", "4e", 0, 0, 0.3783]], "relaxed_in": "r²SCAN", "starting_structure": "a calculated one from the Materials Project", "slab": {"atoms": 40, "thickness_A": 15.2, "surface_cell": {"a": 4.1, "b": 11.07, "gamma": 90.0}}}, "values": {"surface_energy_J_per_m2": 1.69, "work_function_eV": 3.64, "tensile_surface_stress_averaged_over_directions_N_per_m": 0.1, "outer_atoms_move_out_from_slab_middle_A": {"Dy": -0.35}}, "ground_state": {"method": "r²SCAN", "program": "our DFT code", "energy_above_hull_meV_per_atom": 0, "magnetic_order_without_4f_moments": "none"}, "notes_on_the_results": {"notes": ["Another cut of this face gives 1.69 J/m², as the mean of its two sides."]}, "run_times": {"this_property": ["The learned potential PET-OMat, first guess at the structure, which DFT may not use (5 atoms): 7 s on 4 vCPUs (Intel Xeon).", "The learned potential PET-OMat, screening and relaxations of candidate slabs, 3 runs (at most 112 atoms): from 33 s (1 face) to 2.2 min (13 faces) on 16 vCPUs (AMD EPYC), summing to 3.4 min.", "Our DFT code, r²SCAN relaxation in a fixed cell, 5 runs (cell with vacuum): from 18 s (15 atoms, 81 k-points, 5 steps) to 64 s (20 atoms, 81 k-points, 5 steps) on 16 vCPUs, summing to 3.2 min.", "Our DFT code, r²SCAN single point, 4 runs: from 66 s (5 atoms, 2,548 k-points) to 2.1 min (5 atoms, 2,450 k-points) on 4 vCPUs (Intel Xeon), summing to 6.4 min.", "Our DFT code, r²SCAN single point, 6 runs: from 28 s (10 atoms, 1,300 k-points) to 87 s (20 atoms, 196 k-points, cell with vacuum) on 16 vCPUs, summing to 5.0 min.", "Together these used 3.5 vCPU-hours.", "These runs were for 5 cuts of its faces together."]}}